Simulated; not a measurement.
{"title": "A matched pair for the selective deposition of HfO₂: Hf(NMe₂)₄, with no inhibitor, on W(110) and on chlorinated HfO₂", "precursor": "Hf(NMe₂)₄ [tetrakis(dimethylamido)hafnium]", "series": ["Selective deposition: Hf(NMe₂)₄ [tetrakis(dimethylamido)hafnium], with no inhibitor, on two surfaces. The first is bare W(110), and the second is each member in turn"], "method": "Plane-wave PAW DFT, on periodic slabs. Learned potentials quenched any glass and proposed the poses and paths, and r²SCAN+rVV10 refined the lowest, so it gives the structures, bond lengths and charges. The other functionals' energies are single points on those structures, with hybrids only where the slab has a gap. A lower pose or path may exist, and only a few sorts of first reaction were searched.", "known_errors": "Such calculations failed our test of whether they predict a measured selectivity. A kinetic rule, which we fixed beforehand, turned their energies into a call of growth on one surface, on the other, or with no selectivity. It was right for 22 of 50 published cases (44%), where always saying “no selectivity” is right for 25. Of the 25 selective cases it got 6 and had 3 backwards, and it called 9 of the other 25 selective. Where all the functionals agreed it was right for 19 of 38. On 24 further cases it got 11, as does that same guess. This tests the slabs, the energies and that rule together, and says nothing of any one energy's accuracy. The simpler comparisons of rates that are given here weren't tested themselves, and neither they nor the methods' agreement should be read as a forecast of whether or where a film grows. Each surface is one small, ideal patch, which is taken to stay as it is. A rate is that of the most reactive site that was found, however scarce, so a face with few such sites can seem as reactive as one with many. Steps, grain boundaries, dirt, later reactions, the precursor's decomposition in the gas and the growth of nuclei are left out, so a ratio of first steps' rates isn't a film's selectivity. This method's transition states missed our check against measurements: r²SCAN+rVV10 put 18 of 19, mostly of small molecules on silicon and metals, lower against the gas than experiments do, and was off by 0.38 eV on average (76% of their mean size, or 3.7 decades in a rate at 250 °C), and rev-vdW-DF2 by 0.30 eV (59%). A second check judged r²SCAN+rVV10's mean errors by pass marks that we fixed beforehand. Its measurements are mostly of small molecules, and its desorptions mostly of weakly bound ones, near 200 K. The 55 free-energy barriers to desorption from metals were 22% off, mostly too high, which passes, but is no better than guessing one value for all (rev-vdW-DF2 was 30% off, mostly too low, and misses). Without Au and Ag r²SCAN+rVV10's error is 32%, which would miss. The 31 on bare oxides and graphite were 18% off, which passes (rev-vdW-DF2 was 29% off, and misses). The 20 prefactors of desorption were 1.5 decades off, mostly too high, which only just passes, but is no better than guessing one value for all. The 16 free-energy barriers to a first reaction on metals were 26% off, mostly too low, which misses (rev-vdW-DF2 was 26% off, mostly too low, and misses). The 14 free-energy barriers to a layer's decomposition on metals were 51% off, mostly too high, which misses, and is no better than guessing one value for all (rev-vdW-DF2 was 50% off, and misses). The worst was four times too high, in a perfect layer that left its fragments no free site, and 3 more layers gave no value. The 10 chances that a precursor reacts at a collision were 4.2 decades off, too high in 8, which misses, and is no better than guessing one value for all (rev-vdW-DF2 was 4.0 decades off, too high in 8, and misses). About half of those references are our estimates from the dose that saturates a face, whereas the calculation is for its best site. The 12 chances that H₂ or CH₄ reacts at a collision with a metal were 1.6 decades off, too high in 12, which passes (rev-vdW-DF2 was 1.0 decades off, too high in 10, and passes). The 43 full layers' densities were 27% off, which misses. On metals the outcome was right for 42 of 43 molecules that react on heating, and 18 of 27 that leave whole, which misses. Another 5 of its slowest cases hadn't ended. No rate was checked for a precursor of Mo, Ru or Hf, on a native oxide, or for any precursor on a layer.", "definitions": "Energies are electronic ones, in eV, with no zero-point term. A binding energy, a top and a reaction energy count from the surface and the molecule apart, and are negative where they lie lower. A reaction's top is its highest saddle, or what stands in for one, and its products may lie higher still. Its barrier is that top above the whole molecule's bound state, as it's given. No barrier was searched between that state and the gas or a path's start, so the desorption barrier is taken as the binding's size. A reaction's values are those of the site where its path was followed, and its product may lie lower at another. A table of the fastest reaction's rates takes each method's own fastest at each temperature. A star marks what is bound to the surface, and ·H a molecule or ligand that has taken up a hydrogen.", "rates": {"about": "Rates are by transition-state theory, from each named method's energies on r²SCAN+rVV10's structures, with a value for each temperature. The spread is the range of the methods' logarithms. rev-vdW-DF2 and optB88-vdW are close kin, so their agreement shows little. Gases are ideal, with their translation, rigid rotation, symmetry number and spin. Calculated vibrations are r²SCAN+rVV10's harmonic ones, of the whole molecule and of the surface's light atoms that it engages. A small imaginary one counts as real, and any under 50 cm⁻¹ is raised to that. Estimated vibrations come from a rule of ours, which turns a gas's rigid motions into soft vibrations and is fitted to calculated ones, so their prefactors are only typical ones. On 919 calculated states, most of them outside that fit, it misses the free energy's thermal part by 12% on average (about 13-fold in a rate at 280 °C), and by far more with bulky ligands, so it's shifted to match a like calculated state where there is one. Every site is taken to cover 0.2 nm², to match the calculated one, to ignore its neighbours and to trap each molecule that strikes it while it's empty. Desorption follows from that by detailed balance. “At once” marks a constant over kT/h, about 10¹³ s⁻¹, where this theory fails and no spread is given. A reaction's rate is how fast an unreacted site is converted for good, if that were its only reaction. A product can fall back until its by-product leaves, or until a further step uses it up, which is assumed to take a second. Only the time that a site spends unreacted is counted, so a rate can exceed that step's. An H atom that splits off an arriving molecule on a metal is assumed not to return. The rate includes the wait for a molecule, so it can't exceed the collisions, and methods that all reach that limit may still differ on the barrier. Tunnelling, other conformers and a weakly bound molecule's free gliding are left out, so the spread isn't the whole error. These are single steps on an ideal face, and not rates of growth.", "celsius": [150, 250, 350], "pressures_Pa": {"precursor": 10}}, "surfaces": {"W(110)": {"is": "bare W(110)", "work_function_eV": {"r²SCAN+rVV10": 4.99}}, "chlorinated HfO₂": {"is": "chlorinated monoclinic HfO₂(-111), with 2.3 terminal Cl and 6.9 bridging Cl per nm²", "note": "Its Cl are crowded, as close as about 3 Å, so taking one off also releases strain.", "slab's_band_edges_from_the_vacuum_eV": {"r²SCAN+rVV10": {"highest_filled": -7.85, "lowest_empty": -4.2}, "HSE06-D3(BJ)": {"highest_filled": -8.45, "lowest_empty": -3.81}}}}, "precursor_on_the_clean_surfaces": {"W(110)": {"cell": "1.13 nm², 64 atoms before the gas, 3×3 k-points and 510 eV", "whole_molecule": {"held_by": "3 bonds between its Hf and the face's W and 3 bonds between its N and the face's W", "shortest_distances_Å": {"its Hf to the face's W": 2.97, "its N to the face's W": 2.3}, "its_most_stretched_bond": "Hf–N, by 7%", "bader_charge_of_the_bound_molecule_e": -0.37, "binding_energy_eV": {"r²SCAN+rVV10": -4.02, "rev-vdW-DF2": -3.41, "optB88-vdW": -3.36, "spread": "0.66 eV (16%)"}, "vibrations": "calculated", "desorption": {"log10_prefactor_per_second_at_250_C": 23.8, "log10_rate_constant_per_second": {"r²SCAN+rVV10": [-23.7, -14.6, -8.5], "rev-vdW-DF2": [-16.6, -8.8, -3.6], "optB88-vdW": [-15.9, -8.3, -3.2], "spread": [7.8, 6.3, 5.3]}}}, "fastest_reaction_by_r²SCAN+rVV10_at_250_C": {"equation": "Hf(NMe₂)₄ → C₈H₂₃HfN₄* + H*, by C–H scission", "sort": "scission of one of its C–H bonds", "lengths_at_its_top_Å": {"C–H, parting": 1.48}, "bader_charge_of_the_gas's_atoms_at_its_end_e": -1.24, "barrier_eV": {"r²SCAN+rVV10": 0.4, "rev-vdW-DF2": 0.37, "optB88-vdW": 0.44, "spread": "0.07 eV (18%)"}, "top_eV": {"r²SCAN+rVV10": -3.62, "rev-vdW-DF2": -3.04, "optB88-vdW": -2.92, "spread": "0.70 eV (19%)"}, "reaction_energy_eV": {"r²SCAN+rVV10": -4.89, "rev-vdW-DF2": -4.13, "optB88-vdW": -3.96, "spread": "0.93 eV (19%)"}, "vibrations": "calculated", "log10_prefactor_per_second_at_250_C": 13.2}, "log10_rate_of_the_fastest_reaction_per_site_per_second": {"r²SCAN+rVV10": [4.1, 4.1, 4.0], "rev-vdW-DF2": [4.1, 4.1, 4.0], "optB88-vdW": [4.1, 4.1, 4.0], "spread": [0.0, 0.0, 0.0]}, "other_reactions": [{"equation": "Hf(NMe₂)₄ → Hf(NMe₂)₃* + NMe₂*", "doubts": ["Some of these results are doubtful; see the notes after them."], "r²SCAN+rVV10": {"top_eV": -3.58, "reaction_energy_eV": -4.24}, "notes_on_the_results": {"doubts": ["At 250 °C its product mostly falls back.", "One of its bonds parts where no saddle was located, so its saddle is that of another stage."]}}]}, "chlorinated HfO₂": {"cell": "1.31 nm², 120 atoms before the gas, 1×1 k-points and 540 eV", "whole_molecule": {"held_by": "no bond or hydrogen bond, going by distances", "shortest_distances_Å": {"its H to the face's Cl": 2.72}, "bader_charge_of_the_bound_molecule_e": 0.04, "binding_energy_eV": {"r²SCAN+rVV10": -0.73, "rev-vdW-DF2": -0.64, "optB88-vdW": -0.94, "HSE06-D3(BJ)": -0.92, "spread": "0.30 eV (41%)"}, "vibrations": "calculated", "desorption": {"log10_rate_constant_per_second": {"r²SCAN+rVV10": [11.9, "at once", "at once"], "rev-vdW-DF2": ["at once", "at once", "at once"], "optB88-vdW": [9.4, 11.4, 12.6], "HSE06-D3(BJ)": [9.6, 11.5, 12.7]}}}, "fastest_reaction_by_r²SCAN+rVV10_at_250_C": {"equation": "Cl* + Hf(NMe₂)₄ → NMe₂* + HfCl(NMe₂)₃", "doubts": ["Some of these results are doubtful; see the notes after them."], "sort": "a swap of its NMe₂ for the face's Cl", "lengths_at_its_top_Å": {"Hf–N, parting": 3.21, "Hf–Cl, forming": 2.57, "N–Hf, forming": 2.1}, "barrier_eV": {"r²SCAN+rVV10": 1.4, "rev-vdW-DF2": 1.34, "optB88-vdW": 1.29, "HSE06-D3(BJ)": 1.54, "spread": "0.25 eV (18%)"}, "top_eV": {"r²SCAN+rVV10": 0.67, "rev-vdW-DF2": 0.7, "optB88-vdW": 0.36, "HSE06-D3(BJ)": 0.62, "spread": "0.34 eV (51%)"}, "reaction_energy_with_the_by_product_in_the_gas_eV": {"r²SCAN+rVV10": -0.1, "rev-vdW-DF2": -0.06, "optB88-vdW": -0.11, "HSE06-D3(BJ)": -0.04, "spread": "0.07 eV (70%)"}, "desorption_barrier_of_the_by_product_eV": {"r²SCAN+rVV10": 0.62, "rev-vdW-DF2": 0.55, "optB88-vdW": 0.79, "HSE06-D3(BJ)": 0.81, "spread": "0.26 eV (42%)"}, "vibrations": "calculated", "log10_prefactor_per_second_at_250_C": 9.7, "notes_on_the_results": {"doubts": ["Another proposed path, which might be lower, came to nothing in DFT."]}}, "log10_rate_of_the_fastest_reaction_per_site_per_second": {"r²SCAN+rVV10": [-15.6, -13.7, -12.4], "rev-vdW-DF2": [-15.9, -14.0, -12.7], "optB88-vdW": [-11.8, -10.7, -9.9], "HSE06-D3(BJ)": [-14.9, -13.2, -12.0], "spread": [4.1, 3.3, 2.8]}}}, "comparison": {"about": "These are calculated steps on ideal slabs, and no forecast of whether or where a film grows, even where the methods agree. A rule that we built on such steps called 22 of 50 published cases of selective deposition rightly (44%), where always saying “no selectivity” gets 25. What follows comes from the same states as the rates above. The precursor's uptake is how often an empty site gains it for at least a second. Where the bound molecule stays that long, every collision is assumed to count, less any that a calculated saddle before that state turns back. Otherwise it's the collisions times the chance of its likeliest reaction that leaves its central atom there. It has a range where a product can fall back or carry that atom off, or where the whole molecule, if it ignored its neighbours, would fill most sites but leaves within a second, as the further step that uses that state up takes a second or no time. Where r²SCAN+rVV10 has a by-product leave within that second, its calculated exit is the further step, and gives no range.", "at_250_C": "By r²SCAN+rVV10, on W(110) the precursor binds by 4.0 eV and stays, and is assumed to be taken up at every collision, which is an upper limit, as any barrier on its way in is left out. On chlorinated HfO₂ the precursor soon desorbs, and has no reaction, as far as our few DFT runs show, that leaves its central atom there."}, "run_times": {"about": "Measured hours of all the calculations that this pair draws on, most of which other records share. A card is a GPU.", "programs": ["dft", "dft", "PET-MAD-S 1.6.0", "simple-dftd3 1.7"], "r²SCAN+rVV10": {"core_hours": 596.68}, "rev-vdW-DF2": {"core_hours": 20.99}, "optB88-vdW": {"core_hours": 20.31}, "HSE06-D3(BJ)": {"core_hours": 53.35, "card_hours": 0.01}, "searches, and other runs": {"core_hours": 88.87, "card_hours": 0.05}}}